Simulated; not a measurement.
{"step": "CH3CH* + O* → CH2CH* + OH*", "face": "Rh(111)", "about": "Part of a network of reactions for the thermal atomic layer deposition of Rh on itself. The slab was cut from the crystal at rev-vdW-DF2's lattice (a = 3.811 Å), and is 6.6 Å thick, with its lowest 50% of atoms held. In rev-vdW-DF2's tests of this slab with Cl, CO and an adatom, a finer k-mesh than the energies' moved an energy of adsorption by up to 0.01 eV (0.6%), a wider cell (where the site was the same) by 0.04 eV (2.1%), and more held layers by 0.06 eV (3.0%), where the percentages are of those energies' mean size. The clean slab has no moment in rev-vdW-DF2, but r²SCAN+rVV10 has a magnetic state that is 3 meV an atom lower, which isn't used.", "method": "Plane-wave PAW DFT in our DFT code. rev-vdW-DF2 made the structures and vibrations, from starts that learned potentials proposed, and r²SCAN+rVV10, optB88-vdW and RPBE are single points on those structures. optB88-vdW is close kin to rev-vdW-DF2, so their agreement shows little, and RPBE has no dispersion, so it binds large fragments too weakly. A star marks what is adsorbed. Each fragment is alone in its cell on a clean face, where a film that grows is crowded and rough. Energies are electronic, with no zero-point energy unless they say so. The slab is Rh64, with its lowest 32 atoms held, in a cell of 1.01 nm² by 22.5 Å, with a dipole correction. Its k-mesh is 2×2 shifted for structures and 3×3 shifted for energies, which are extrapolated from a Gaussian smearing of 0.2 eV. Each energy had a search for lower electronic states. rev-vdW-DF2's also tested for a magnet, and the other methods have spin only where it found one. Wavenumbers are with the slab held still, so by the reduced mass the stretch of a bond to one of its atoms is too low, by up to about half where that atom is much the lighter. Reactants and products are each at their lowest found, and apart, from runs that aren't among those timed here. Atoms count as bonded within 1.22 times the sum of their covalent radii plus 0.1 Å, and hollows of different stacking aren't told apart.", "search": "The learned potential PET-MAD began 18 scans and 40 guesses with the bonds half made, and refined the lowest, which it also tried at 24 other places. DFT tried 3 of the lowest paths, and a lower one may exist. Moves between sites and conformers are taken to be faster than the step. One calculator jumped between all these structures, which is the likely cause of any warning on its trajectory's energy.", "known_errors": ["Against 15 barriers of small molecules on Ru, Rh, Ir and NiAl, derived from measurements (three are those of functionals that match molecular beams, one of them RPBE), the mean absolute error was 0.41 eV (46% of the mean size) in rev-vdW-DF2, 0.50 (55%) in r²SCAN+rVV10, 0.35 (39%) in optB88-vdW and 0.16 (18%) in RPBE. On average rev-vdW-DF2 put the 7 from the gas 0.56 eV (77%) too low, the 5 splittings on the surface 0.29 eV (31%) too low and the 3 recombinations 0.28 eV (22%) too high. In rev-vdW-DF2, 29 differences between them of over 0.2 eV (0.87 on average) were 58% off, and 86% had the right sign. So rev-vdW-DF2 missed our pass mark (0.2 eV and 25%, with differences under 50% off and 85% right in sign). RPBE met it. Trends between faces are barely tested. No measured case had a halogen, a precursor or a large ligand, or was on Mo or a silicide.", "A random 162 steps were searched again on PET-MAD alone, about three times as hard and from another seed. In rev-vdW-DF2 its top was over 0.1 eV lower (about 14% of a typical barrier) in 24, and that much higher in 11. Only 10 of the lower ones were converged saddles that lead to the products, and those were at most 0.5 eV lower.", "As a test of the program alone, VASP made r²SCAN+rVV10 single points on the same structures for 1099 steps of smaller fragments without spin. Its barriers differed from our DFT code's by a mean 0.004 eV (0.6% of their mean size), and by at most 0.03."], "outcome": "The top is a saddle that was converged on DFT's forces, with a negative curvature along its mode. DFT relaxations from its two sides gave the structures before and after it. Those could stop at 0.05 eV/Å, so either may be a shelf and no true minimum.", "top_above_the_reactants_eV": {"rev-vdW-DF2": 1.36, "r²SCAN+rVV10": 1.45, "optB88-vdW": 1.39, "RPBE": 1.52, "range": "0.16 eV, 11% of their mean size (0.09 eV without RPBE)"}, "reaction_energy_eV": {"rev-vdW-DF2": 0.21, "r²SCAN+rVV10": 0.12, "optB88-vdW": 0.24, "RPBE": 0.42, "range": "0.30 eV, 121% of their mean size (0.12 eV without RPBE)", "signs": "agree"}, "rates": {"about": "By transition-state theory, at kT/h over the highest in free energy of the top and the two sides, with no tunnelling, diffusion or count of equivalent paths. Where two fragments meet, a constant is per site, and is to be multiplied by both coverages. The adsorbate's atoms vibrate harmonically on a rigid slab, with imaginary modes and those under 50 cm⁻¹ raised to that, which understates the entropy of what is loosely bound.", "°C": [200, 300, 400], "forward": {"rev-vdW-DF2_zero_point_change_to_the_top_eV": -0.13, "rev-vdW-DF2_prefactor_over_the_top_at_300_°C_per_s": "2.8e+12", "log10_rate_constant_per_s": {"rev-vdW-DF2": [-0.7, 1.6, 3.3], "r²SCAN+rVV10": [-1.7, 0.8, 2.6], "optB88-vdW": [-1.1, 1.3, 3.0], "RPBE": [-2.4, 0.2, 2.1], "range": [1.7, 1.4, 1.2], "range_without_RPBE": [1.0, 0.8, 0.7]}}, "backward": {"rev-vdW-DF2_zero_point_change_to_the_top_eV": -0.12, "rev-vdW-DF2_prefactor_over_the_top_at_300_°C_per_s": "3.3e+12", "log10_rate_constant_per_s": {"rev-vdW-DF2": [1.6, 3.5, 4.8], "r²SCAN+rVV10": [-0.5, 1.8, 3.4], "optB88-vdW": [1.5, 3.4, 4.8], "RPBE": [2.1, 3.9, 5.2], "range": [2.6, 2.1, 1.8], "range_without_RPBE": [2.1, 1.7, 1.4]}}}, "in_rev-vdW-DF2": {"apart": {"CH3CH*": "C to 3 Rh; H to 1 Rh", "O*": "O to 3 Rh", "CH2CH*": "C to 3 Rh; H to 1 Rh; C to 1 Rh", "OH*": "O to 3 Rh"}, "along_the_path": {"before": {"eV_against_the_top_on_the_structures_mesh": -1.25, "parting_C3–H4_Å": 1.13, "forming_H4–O7_Å": 3.19, "bonded": "C to 2 Rh; O to 3 Rh"}, "top": {"eV_against_the_top_on_the_structures_mesh": 0.0, "parting_C3–H4_Å": 1.44, "forming_H4–O7_Å": 1.41, "bonded": "C to 2 Rh; C to 1 Rh; H to 1 Rh; O to 2 Rh"}, "after": {"eV_against_the_top_on_the_structures_mesh": -1.09, "parting_C3–H4_Å": 3.72, "forming_H4–O7_Å": 0.97, "bonded": "C to 2 Rh; C to 1 Rh; O to 3 Rh"}}, "at_the_top": {"bonds_to_the_slab_Å": {"C1–Rh(s)": [2.04, 2.05], "C3–Rh(s)": [2.23], "H4–Rh(s)": [1.89], "O7–Rh(s)": [2.0, 2.0]}, "own_bonds_Å": {"C1–H2": 1.11, "C1–C3": 1.49, "C3–H5": 1.1, "C3–H6": 1.11}, "bader_charge_e": -0.76, "bader_charges_e": {"C1": -0.22, "H2": 0.06, "C3": -0.21, "H4": 0.31, "H5": 0.05, "H6": 0.07, "O7": -0.81}, "work_function_eV": {"clean": 5.43, "with_it": 5.09}, "d_band_centre_of_the_bonded_atoms_when_clean_eV": -1.77, "largest_move_of_a_slab_atom_Å": 0.12, "wavenumbers_cm-1": "1472i 159 192 250 319 357 427 495 531 565 594 843 948 1004 1081 1126 1309 1375 2884 2900 2974", "structure_Å": "C1 0.00 0.00 1.63; H2 0.73 0.42 2.34; C3 -1.23 -0.62 2.18; H4 -2.56 -0.43 1.66; H5 -1.09 -1.62 2.62; H6 -1.69 0.04 2.94; O7 -3.82 0.17 1.53; Rh(s) 0.92 -1.02 0.12; Rh(s) -0.41 1.32 0.11; Rh(s) -1.76 -1.07 0.06; Rh(s) -4.49 -1.02 0.07; Rh(s) -3.17 1.34 0.05"}}, "run_times": ["a search for a fragment's poses with the learned potential PET-MAD (70 atoms): 148 s on 16 vCPUs (AMD EPYC).", "a search for a step's saddles with the learned potential PET-MAD (71 atoms): 869 s on 16 vCPUs (AMD EPYC).", "rev-vdW-DF2 search for a saddle and its ends in our DFT code, with the learned potential PET-MAD choosing the steps (71 atoms): 1,247 s on 16 vCPUs (AMD EPYC).", "rev-vdW-DF2 relaxation of a slab in our DFT code (64 atoms): 27 s on 16 vCPUs (AMD EPYC).", "rev-vdW-DF2 single point on a slab in our DFT code, with a search for lower electronic states, 3 runs (64 to 71 atoms): 21 to 264 s each on 16 vCPUs (AMD EPYC).", "r²SCAN+rVV10 single point on a slab in our DFT code, with a search for lower electronic states, 2 runs (64 to 71 atoms): 103 to 205 s each on 16 vCPUs (AMD EPYC, Intel Xeon).", "optB88-vdW single point on a slab in our DFT code, with a search for lower electronic states, 2 runs (64 to 71 atoms): 43 to 44 s each on 16 vCPUs (AMD EPYC).", "RPBE single point on a slab in our DFT code, with a search for lower electronic states, 2 runs (64 to 71 atoms): 26 to 37 s each on 16 vCPUs (AMD EPYC).", "rev-vdW-DF2 force constants of an adsorbate by finite differences in our DFT code, 2 runs (71 atoms): 251 to 298 s each on 16 vCPUs (AMD EPYC)."]}